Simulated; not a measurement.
{"material": "Nb(110) on MoO₃(100) (molybdite structure)", "family": "metal films on ceramics with which they would react", "design": {"metal": "Nb(110)", "substrate": "MoO3(100)"}, "interface": "Nb(110) on MoO₃(100) (molybdite structure)", "metal_structure": "bcc", "model": "A clean film on a clean face, at 0 K. It is strained to a common cell with at least six of its atoms to a layer, and never to a smaller one or a multiple of that, even where the two lattices match, so it usually meets the face at many different sites. The work of adhesion is the work to part them, or twice the metal's surface energy if that is less. The contact angle follows from it by the Young–Dupré equation.", "method": "r²SCAN+rVV10 with PAW at 450 eV, in the DFT code. The learned potential PET-MAD searched for the face's reconstruction and the film's placing, and DFT relaxed the lowest that it found, with the ceramic's lower half held and the film's outer layers rigid. There is no dipole correction. Each material's crystal and surface energy, and an insulator's band edges, were calculated once beforehand, and aren't among this design's timed runs.", "check_against_measurements": {"summary": "This method failed its check. On 45 pairs that would react, changes in the work of adhesion were 1.3 J/m² from those of liquid drops, mostly read at second hand, where 0.45 was allowed and predicting none gives 0.94. Under half of the large changes had the right sign. The drops' works were divided by 0.78, for temperature. A real drop lies on the products of its reaction, while this film lies on the unreacted crystal. The angle was not scored, and the height and any barrier are unchecked.", "properties": {}}, "warnings": ["A barrier below about 1 eV may be no barrier at all, since r²SCAN's Fermi level stops near its own conduction edge, which lies up to 0.8 eV below HSE06's.", "There is no Hubbard U, and no spin unless the metal is a magnet, so electrons that pass to the oxide's cations are poorly described."], "work_of_adhesion_J_per_m2": 3.42, "work_to_part_J_per_m2": 3.42, "work_to_part_before_sides_relax_J_per_m2": 8.19, "work_to_part_by_PET_MAD_J_per_m2": 3.0, "given_back_as_sides_relax_J_per_m2": {"film": 0.43, "ceramic": 4.33}, "contact_angle_degrees": 68, "metal_surface_energy_J_per_m2": 2.48, "ceramic_surface_energy_mean_of_both_faces_J_per_m2": 0.21, "first_layer_above_highest_ceramic_atom_angstrom": 1.09, "first_layer_to_nearest_ceramic_atom": {"Nb–O": {"least_angstrom": 2.04, "mean_angstrom": 2.07, "film_atoms": 11, "film_atoms_near_the_least": 11, "near_means_within_angstrom": 0.35}, "Nb–Mo": {"least_angstrom": 3.29, "mean_angstrom": 3.51, "film_atoms": 11, "film_atoms_near_the_least": 9, "near_means_within_angstrom": 0.35}}, "in_the_top_angstrom_of_a_cell_of_the_bare_face": "1 O", "area_angstrom2": 86.1, "film_principal_strains": [0.0316, -0.0114], "angle_as_laid_between_film_shortest_in_plane_bond_and_face_shortest_repeat_degrees": 21.7, "k_mesh": [4, 2, 1], "electron_barrier_with_HSE06_edges_eV": 0.31, "ceramic_HSE06_gap_on_its_mesh_eV": 3.27, "barrier_range_over_the_middle_atoms_eV": 1.39, "barrier_definition": "The bulk's HSE06 conduction edge, lined up on the electrostatic potential at the slab's middle atoms, less the slab's r²SCAN+rVV10 Fermi level. The range is the span of those atoms' line-ups. That span is between single sites of a thin, relaxed slab, and isn't the mean's error. In 173 test designs the innermost atoms alone moved the mean by at most about 0.25 eV.", "bulk_HSE06_and_r2SCAN_edges_seconds_on_16_CPUs": 131, "crystals": ["MoO₃ is indexed in Pnma, with a = 13.792 Å, b = 3.677 Å, c = 3.905 Å, as DFT relaxed it."], "structure_relaxed_by_PET_MAD": {"cell_angstrom": [[7.353, 0.0, 0.0], [0.0, 11.715, 0.0], [0.0, 0.0, 32.559]], "elements": ["O", "O", "O", "O", "O", "O", "Mo", "Mo", "Mo", "Mo", "Mo", "Mo", "O", "O", "O", "O", "O", "O", "O", "O", "O", "O", "O", "O", "O", "O", "O", "O", "O", "O", "O", "O", "O", "O", "O", "O", "Mo", "Mo", "Mo", "Mo", "Mo", "Mo", "O", "O", "O", "O", "O", "O", "O", "O", "O", "O", "O", "O", "Mo", "Mo", "Mo", "Mo", "Mo", "Mo", "O", "O", "O", "O", "O", "O", "O", "O", "O", "O", "O", "O", "O", "O", "O", "O", "O", "O", "O", "O", "O", "O", "O", "O", "Mo", "Mo", "Mo", "Mo", "Mo", "Mo", "O", "O", "O", "O", "O", "O", "Nb", "Nb", "Nb", "Nb", "Nb", "Nb", "Nb", "Nb", "Nb", "Nb", "Nb", "Nb", "Nb", "Nb", "Nb", "Nb", "Nb", "Nb", "Nb", "Nb", "Nb", "Nb", "Nb", "Nb", "Nb", "Nb", "Nb", "Nb", "Nb", "Nb", "Nb", "Nb", "Nb", "Nb", "Nb", "Nb", "Nb", "Nb", "Nb", "Nb", "Nb", "Nb", "Nb", "Nb"], "positions_angstrom": [[2.755, 2.086, 5.5], [2.755, 5.991, 5.5], [2.755, 9.896, 5.5], [6.432, 2.086, 5.5], [6.432, 5.991, 5.5], [6.432, 9.896, 5.5], [2.756, 2.25, 7.159], [2.756, 6.155, 7.159], [2.756, 10.06, 7.159], [6.432, 2.25, 7.159], [6.432, 6.155, 7.159], [6.432, 10.06, 7.159], [2.755, 0.08, 7.38], [2.755, 3.985, 7.38], [2.755, 7.89, 7.38], [6.432, 0.08, 7.38], [6.432, 3.985, 7.38], [6.432, 7.89, 7.38], [0.917, 1.951, 7.696], [0.917, 5.856, 7.696], [0.917, 9.761, 7.696], [4.594, 1.951, 7.696], [4.594, 5.856, 7.696], [4.594, 9.761, 7.696], [2.756, 1.953, 9.528], [2.756, 5.858, 9.528], [2.756, 9.764, 9.528], [6.433, 1.953, 9.528], [6.433, 5.858, 9.528], [6.433, 9.764, 9.528], [0.918, 3.826, 9.838], [0.918, 7.731, 9.838], [0.918, 11.636, 9.838], [4.594, 3.826, 9.838], [4.594, 7.731, 9.838], [4.594, 11.636, 9.838], [0.918, 1.65, 10.062], [0.918, 5.555, 10.062], [0.918, 9.46, 10.062], [4.594, 1.65, 10.062], [4.594, 5.555, 10.062], [4.594, 9.46, 10.062], [0.919, 1.818, 11.723], [0.919, 5.723, 11.723], [0.919, 9.628, 11.723], [4.596, 1.818, 11.723], [4.596, 5.723, 11.723], [4.596, 9.628, 11.723], [2.806, 3.782, 12.456], [2.723, 7.649, 12.414], [2.733, 11.575, 12.398], [6.4, 3.764, 12.406], [6.438, 7.706, 12.522], [6.466, 11.594, 12.548], [2.772, 3.65, 14.108], [2.734, 7.545, 14.065], [2.749, 11.443, 14.048], [6.43, 3.666, 14.058], [6.4, 7.554, 14.172], [6.458, 11.462, 14.204], [2.748, 1.856, 14.32], [2.741, 5.753, 14.332], [2.765, 9.644, 14.298], [6.461, 1.884, 14.341], [6.423, 5.742, 14.355], [6.416, 9.658, 14.42], [0.995, -0.113, 14.849], [0.906, 3.9, 14.743], [0.933, 7.742, 14.876], [4.537, -0.04, 14.825], [4.624, 3.824, 14.834], [4.529, 7.679, 14.792], [2.78, 3.862, 16.575], [2.67, 7.804, 16.957], [2.771, 11.643, 17.152], [6.432, 3.854, 16.879], [6.374, 7.673, 16.577], [6.454, 11.76, 16.485], [0.979, 1.986, 16.71], [0.892, 5.824, 17.475], [0.811, 9.767, 17.11], [4.658, 1.811, 17.492], [4.543, 5.798, 17.038], [4.599, 9.679, 16.75], [0.93, 0.149, 16.997], [0.934, 3.811, 16.812], [0.825, 7.995, 16.911], [4.628, -0.233, 16.887], [4.594, 3.987, 16.923], [4.516, 7.754, 16.919], [0.573, 0.756, 18.922], [1.213, 3.769, 18.839], [0.374, 7.783, 18.88], [5.254, -0.32, 18.82], [4.356, 3.745, 18.92], [4.497, 8.2, 18.921], [4.747, 13.365, 19.491], [7.422, 14.267, 20.072], [5.533, 16.525, 20.208], [10.109, 15.45, 20.226], [8.128, 17.486, 19.496], [6.118, 19.648, 20.193], [10.735, 18.658, 20.152], [8.801, 20.732, 20.134], [6.9, 22.848, 20.129], [11.51, 21.815, 20.051], [9.607, 12.235, 20.157], [4.48, 11.688, 22.352], [7.128, 12.732, 22.382], [5.148, 14.872, 22.361], [9.79, 13.818, 22.374], [7.78, 15.941, 22.372], [5.773, 18.086, 22.429], [10.467, 17.014, 22.402], [8.45, 19.12, 22.37], [6.46, 21.252, 22.401], [11.11, 20.198, 22.409], [9.168, 22.344, 22.394], [4.786, 13.278, 24.729], [7.46, 14.343, 24.729], [5.454, 16.473, 24.729], [10.134, 15.408, 24.729], [8.128, 17.538, 24.729], [6.123, 19.668, 24.729], [10.802, 18.603, 24.729], [8.797, 20.733, 24.729], [6.791, 22.863, 24.729], [11.471, 21.798, 24.729], [9.465, 12.213, 24.729], [4.452, 11.68, 27.059], [7.126, 12.745, 27.059], [5.12, 14.876, 27.059], [9.8, 13.81, 27.059], [7.794, 15.941, 27.059], [5.789, 18.071, 27.059], [10.468, 17.006, 27.059], [8.462, 19.136, 27.059], [6.457, 21.266, 27.059], [11.136, 20.201, 27.059], [9.131, 22.331, 27.059]]}, "structure_relaxed_by_DFT": {"cell_angstrom": [[7.353, 0.0, 0.0], [0.0, 11.715, 0.0], [0.0, 0.0, 32.559]], "elements": ["O", "O", "O", "O", "O", "O", "Mo", "Mo", "Mo", "Mo", "Mo", "Mo", "O", "O", "O", "O", "O", "O", "O", "O", "O", "O", "O", "O", "O", "O", "O", "O", "O", "O", "O", "O", "O", "O", "O", "O", "Mo", "Mo", "Mo", "Mo", "Mo", "Mo", "O", "O", "O", "O", "O", "O", "O", "O", "O", "O", "O", "O", "Mo", "Mo", "Mo", "Mo", "Mo", "Mo", "O", "O", "O", "O", "O", "O", "O", "O", "O", "O", "O", "O", "O", "O", "O", "O", "O", "O", "O", "O", "O", "O", "O", "O", "Mo", "Mo", "Mo", "Mo", "Mo", "Mo", "O", "O", "O", "O", "O", "O", "Nb", "Nb", "Nb", "Nb", "Nb", "Nb", "Nb", "Nb", "Nb", "Nb", "Nb", "Nb", "Nb", "Nb", "Nb", "Nb", "Nb", "Nb", "Nb", "Nb", "Nb", "Nb", "Nb", "Nb", "Nb", "Nb", "Nb", "Nb", "Nb", "Nb", "Nb", "Nb", "Nb", "Nb", "Nb", "Nb", "Nb", "Nb", "Nb", "Nb", "Nb", "Nb", "Nb", "Nb"], "positions_angstrom": [[2.755, 2.086, 5.5], [2.755, 5.991, 5.5], [2.755, 9.896, 5.5], [6.432, 2.086, 5.5], [6.432, 5.991, 5.5], [6.432, 9.896, 5.5], [2.756, 2.25, 7.159], [2.756, 6.155, 7.159], [2.756, 10.06, 7.159], [6.432, 2.25, 7.159], [6.432, 6.155, 7.159], [6.432, 10.06, 7.159], [2.755, 0.08, 7.38], [2.755, 3.985, 7.38], [2.755, 7.89, 7.38], [6.432, 0.08, 7.38], [6.432, 3.985, 7.38], [6.432, 7.89, 7.38], [0.917, 1.951, 7.696], [0.917, 5.856, 7.696], [0.917, 9.761, 7.696], [4.594, 1.951, 7.696], [4.594, 5.856, 7.696], [4.594, 9.761, 7.696], [2.756, 1.953, 9.528], [2.756, 5.858, 9.528], [2.756, 9.764, 9.528], [6.433, 1.953, 9.528], [6.433, 5.858, 9.528], [6.433, 9.764, 9.528], [0.918, 3.826, 9.838], [0.918, 7.731, 9.838], [0.918, 11.636, 9.838], [4.594, 3.826, 9.838], [4.594, 7.731, 9.838], [4.594, 11.636, 9.838], [0.918, 1.65, 10.062], [0.918, 5.555, 10.062], [0.918, 9.46, 10.062], [4.594, 1.65, 10.062], [4.594, 5.555, 10.062], [4.594, 9.46, 10.062], [0.919, 1.818, 11.723], [0.919, 5.723, 11.723], [0.919, 9.628, 11.723], [4.596, 1.818, 11.723], [4.596, 5.723, 11.723], [4.596, 9.628, 11.723], [2.804, 3.773, 12.423], [2.745, 7.654, 12.383], [2.734, 11.579, 12.373], [6.399, 3.768, 12.383], [6.426, 7.694, 12.505], [6.471, 11.58, 12.532], [2.783, 3.727, 14.078], [2.753, 7.624, 14.038], [2.754, 11.526, 14.027], [6.429, 3.735, 14.038], [6.413, 7.636, 14.159], [6.476, 11.538, 14.19], [2.739, 1.851, 14.302], [2.759, 5.74, 14.308], [2.779, 9.634, 14.273], [6.484, 1.875, 14.339], [6.425, 5.73, 14.35], [6.422, 9.637, 14.4], [1.003, -0.138, 14.853], [0.911, 3.886, 14.753], [0.952, 7.709, 14.872], [4.543, -0.076, 14.826], [4.626, 3.751, 14.83], [4.54, 7.61, 14.812], [2.773, 3.824, 16.629], [2.69, 7.713, 16.981], [2.756, 11.592, 17.116], [6.432, 3.77, 16.933], [6.39, 7.672, 16.636], [6.455, 11.681, 16.507], [0.979, 1.976, 16.715], [0.871, 5.766, 17.425], [0.835, 9.752, 17.048], [4.615, 1.709, 17.445], [4.567, 5.675, 16.976], [4.575, 9.598, 16.778], [0.926, 0.169, 16.962], [0.927, 3.859, 16.785], [0.85, 7.991, 16.895], [4.619, -0.343, 16.842], [4.59, 3.773, 16.927], [4.531, 7.54, 16.892], [0.5, 0.728, 18.917], [1.169, 3.742, 18.821], [0.403, 7.746, 18.876], [5.209, -0.368, 18.817], [4.296, 3.606, 18.93], [4.539, 8.092, 18.891], [4.702, 13.292, 19.508], [7.418, 14.216, 20.044], [5.444, 16.435, 20.189], [10.039, 15.402, 20.238], [8.108, 17.436, 19.493], [6.149, 19.604, 20.192], [10.788, 18.582, 20.118], [8.85, 20.62, 20.168], [6.856, 22.773, 20.13], [11.549, 21.693, 20.023], [9.538, 12.102, 20.131], [4.482, 11.61, 22.34], [7.147, 12.671, 22.37], [5.118, 14.792, 22.346], [9.788, 13.73, 22.331], [7.77, 15.879, 22.355], [5.78, 18.007, 22.409], [10.486, 16.949, 22.402], [8.48, 19.048, 22.381], [6.509, 21.202, 22.412], [11.168, 20.139, 22.398], [9.178, 22.262, 22.394], [4.799, 13.209, 24.66], [7.473, 14.274, 24.66], [5.468, 16.404, 24.66], [10.147, 15.339, 24.66], [8.142, 17.469, 24.66], [6.136, 19.599, 24.66], [10.815, 18.534, 24.66], [8.81, 20.664, 24.66], [6.805, 22.795, 24.66], [11.484, 21.73, 24.66], [9.478, 12.144, 24.66], [4.465, 11.612, 26.99], [7.139, 12.677, 26.99], [5.134, 14.807, 26.99], [9.813, 13.742, 26.99], [7.807, 15.872, 26.99], [5.802, 18.002, 26.99], [10.481, 16.937, 26.99], [8.476, 19.067, 26.99], [6.47, 21.197, 26.99], [11.15, 20.132, 26.99], [9.144, 22.262, 26.99]]}, "notes_on_the_results": {"warnings": ["The ceramic's top, from which the height is taken, is at its highest O, and 0.31 Å above the bare face's. Of the atoms in its outer 1 Å, 6 of 6 O have risen by 0.20 to 0.31 Å.", "The ceramic itself would cleave for less than the work of adhesion, at 0.42 J/m².", "By PET-MAD's energies of known phases, these two would react, by 0.78 eV an atom. This is their contact before any new phase has grown."]}, "run_times": ["search of a film's placings with PET-MAD (140 atoms): 194 s on 16 vCPUs (AMD EPYC).", "r²SCAN+rVV10 relaxation of a slab, 6 runs (44 to 140 atoms): 49 to 1,842 s each on 16 vCPUs (AMD EPYC, Intel Xeon).", "r²SCAN+rVV10 levels of a slab (140 atoms): 145 s on 16 vCPUs (Intel Xeon)."]}